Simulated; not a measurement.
{"series": "Hf on Ga's site in different crystals", "what_changes": "the host, in order of its band gap", "about": "These values are gathered from the members' own records, and the series may have further members that aren't given here. A pair of members is compared in the methods that have both. The methods disagree on it if two put it in opposite orders, each by more than any stated margin, and it's otherwise too close to tell if one is within that margin. Signs are counted likewise. A percentage is null where the mean size is within the margin. Agreement between methods doesn't show that they're right.", "quantities": [{"quantity": "the donor level, at which it stops being positive, in eV below the conduction-band bottom", "methods_and_checks": ["Each member is one guest atom in a supercell at one k-point, corrected for the cell's size, and usually by a larger cell in r²SCAN, which in narrow gaps has four. With VASP its structures were searched for in PBEsol and relaxed in r²SCAN, with rVV10 where that is named. The hybrids HSE06 and DD-RSH-CAM, in our DFT code, start mainly from those and from each other's, and r²SCAN's levels are set against HSE06's band edges, so the three aren't independent. Spin–orbit coupling is left out. Where an element has several sites, members may be on different ones. A value that isn't settled is left out, and the members' own records have further doubts. On 104 measured levels r²SCAN was 14% of the gap off on average, which passed our mark. It missed on 3d metals on a site and in Ge. On 105 measured levels HSE06 was 13% of the gap off on average, which passed our mark. It missed on 3d metals on a site, on interstitials and in Ge. On 98 measured levels DD-RSH-CAM was 16% of the gap off on average, which passed our mark. It missed on 3d metals on a site, on interstitials, in Ge, on single acceptors, on interstitial hydrogen and on 3d metals. The tests of the method as it's run here weren't blind: the calculation, and our rules for which values count, were refined after results on those cases had been seen, though nothing was fitted to them. In earlier blind tests against measurement, all three passed our mark on hydrogen and missed it on single donors, and r²SCAN passed it on 3d metals and missed it on single acceptors. A level in the gap is never negative, so the tally of signs says nothing here."], "members": [{"member": "GaSb (F-43m)", "note": "It was also given starting structures that our other runs suggested, which other members may have lacked.", "r²SCAN+rVV10": 0.14, "HSE06": 0.23, "DD-RSH-CAM": 0.47}, {"member": "GaAlSb2 (P-4m2)", "r²SCAN+rVV10": 0.26, "HSE06": 0.3, "DD-RSH-CAM": 0.36}, {"member": "GaAs (F-43m)", "r²SCAN": 0.09, "HSE06": 0.06, "DD-RSH-CAM": 0.24}, {"member": "Ga7AlAs8 (F-43m)", "r²SCAN": 0.18, "HSE06": 0.16, "DD-RSH-CAM": 0.34}, {"member": "Ga3AlAs4 (P-43m)", "r²SCAN": 0.34, "HSE06": 0.32, "DD-RSH-CAM": 0.49}, {"member": "GaAlAs2 (P-4m2)", "r²SCAN": 0.4, "HSE06": 0.39, "DD-RSH-CAM": 0.5}, {"member": "ZnInGaO4 (R3m)", "note": "A hydrogen-like model gives it in each method.", "r²SCAN": 0.03, "HSE06": 0.03, "DD-RSH-CAM": 0.03}, {"member": "GaP (F-43m)", "note": "It rests on a trapped carrier's orbital in r²SCAN.", "r²SCAN": 0.77, "HSE06": 0.7, "DD-RSH-CAM": 0.67}, {"member": "Ga3AlP4 (P-43m)", "note": "It rests on a trapped carrier's orbital in r²SCAN.", "r²SCAN": 0.74, "HSE06": 0.68, "DD-RSH-CAM": 0.67}, {"member": "GaAl3P4 (P-43m)", "note": "It rests on a trapped carrier's orbital in r²SCAN.", "r²SCAN": 0.45, "HSE06": 0.35, "DD-RSH-CAM": 0.41}, {"member": "GaN (P6_3mc)", "note": "A hydrogen-like model gives it in each method.", "r²SCAN": 0.03, "HSE06": 0.03, "DD-RSH-CAM": 0.03}, {"member": "Ga2O3 (C2/m)", "note": "A hydrogen-like model gives it in each method.", "r²SCAN": 0.03, "HSE06": 0.03, "DD-RSH-CAM": 0.03}, {"member": "Ga2O3 (R-3c)", "note": "A hydrogen-like model gives it in each method.", "r²SCAN": 0.02, "HSE06": 0.02, "DD-RSH-CAM": 0.02}, {"member": "GaAl7N8 (Cm)", "note": "It rests on a trapped carrier's orbital in r²SCAN.", "r²SCAN": 0.65, "HSE06": 0.41, "DD-RSH-CAM": 0.57}], "agreement": {"margin": 0.05, "all methods": {"on_each_member's_sign": {"agree": 10, "disagree": 0, "too_close_to_tell": 4}, "on_each_pair's_order": {"agree": 69, "disagree": 3, "too_close_to_tell": 19}}, "DD-RSH-CAM against HSE06": {"on_each_member's_sign": {"agree": 10, "disagree": 0, "too_close_to_tell": 4}, "on_each_pair's_order": {"agree": 69, "disagree": 2, "too_close_to_tell": 20}, "mean_difference": 0.08, "mean_absolute_difference_as_percent_of_the_mean_size": 32.3, "mean_absolute_difference_in_changes_between_members_as_percent_of_their_mean_size": 39.9}, "r²SCAN against HSE06": {"on_each_member's_sign": {"agree": 8, "disagree": 0, "too_close_to_tell": 4}, "on_each_pair's_order": {"agree": 52, "disagree": 0, "too_close_to_tell": 14}, "mean_difference": 0.0458, "mean_absolute_difference_as_percent_of_the_mean_size": 17.3, "mean_absolute_difference_in_changes_between_members_as_percent_of_their_mean_size": 23.3}, "r²SCAN+rVV10 against HSE06": {"on_each_member's_sign": {"agree": 2, "disagree": 0}, "on_each_pair's_order": {"agree": 1, "disagree": 0}, "mean_difference": -0.065, "mean_absolute_difference_as_percent_of_the_mean_size": 24.5, "mean_absolute_difference_in_changes_between_members_as_percent_of_their_mean_size": 71.4}}}, {"quantity": "the acceptor level, at which it turns negative, in eV above the valence-band top", "methods_and_checks": ["Each member is one guest atom in a supercell at one k-point, corrected for the cell's size, and usually by a larger cell in r²SCAN, which in narrow gaps has four. With VASP its structures were searched for in PBEsol and relaxed in r²SCAN, with rVV10 where that is named. The hybrids HSE06 and DD-RSH-CAM, in our DFT code, start mainly from those and from each other's, and r²SCAN's levels are set against HSE06's band edges, so the three aren't independent. Spin–orbit coupling is left out. Where an element has several sites, members may be on different ones. A value that isn't settled is left out, and the members' own records have further doubts. On 104 measured levels r²SCAN was 14% of the gap off on average, which passed our mark. It missed on 3d metals on a site and in Ge. On 105 measured levels HSE06 was 13% of the gap off on average, which passed our mark. It missed on 3d metals on a site, on interstitials and in Ge. On 98 measured levels DD-RSH-CAM was 16% of the gap off on average, which passed our mark. It missed on 3d metals on a site, on interstitials, in Ge, on single acceptors, on interstitial hydrogen and on 3d metals. The tests of the method as it's run here weren't blind: the calculation, and our rules for which values count, were refined after results on those cases had been seen, though nothing was fitted to them. In earlier blind tests against measurement, all three passed our mark on hydrogen and missed it on single donors, and r²SCAN passed it on 3d metals and missed it on single acceptors. A level in the gap is never negative, so the tally of signs says nothing here."], "members": [{"member": "GaSb (F-43m)", "note": "None was found in HSE06. It was also given starting structures that our other runs suggested, which other members may have lacked.", "r²SCAN+rVV10": 0.82, "DD-RSH-CAM": 0.78}, {"member": "GaAlSb2 (P-4m2)", "note": "None was found in each method."}, {"member": "GaAs (F-43m)", "note": "None was found in each method."}, {"member": "Ga7AlAs8 (F-43m)", "note": "None was found in each method."}, {"member": "Ga3AlAs4 (P-43m)", "note": "None was found in each method."}, {"member": "GaAlAs2 (P-4m2)", "note": "None was found in each method."}, {"member": "ZnInGaO4 (R3m)", "note": "None is counted, though there may be one, in each method."}, {"member": "GaP (F-43m)", "note": "It isn't settled in r²SCAN.", "HSE06": 2.1, "DD-RSH-CAM": 2.14}, {"member": "Ga3AlP4 (P-43m)", "note": "None is counted, though there may be one, in each method."}, {"member": "GaAl3P4 (P-43m)", "note": "None is counted, though there may be one, in each method."}, {"member": "GaN (P6_3mc)", "note": "None is counted, though there may be one, in each method."}, {"member": "Ga2O3 (C2/m)", "note": "None is counted, though there may be one, in each method."}, {"member": "Ga2O3 (R-3c)", "note": "None is counted, though there may be one, in each method."}, {"member": "GaAl7N8 (Cm)", "note": "None is counted, though there may be one, in r²SCAN and HSE06.", "DD-RSH-CAM": 5.95}]}, {"quantity": "formation energy from the elements at 0 K, with the Fermi level in mid-gap, in eV", "methods_and_checks": ["The guest comes from its element at 0 K, and any atom that it replaces returns to its own, so no compound limits their chemical potentials. The Fermi level is in the middle of HSE06's gap, and each method has its own lowest charge there. The elements have r²SCAN's structures and magnetic orders in each method, but for weak moments and moves worth under 0.05 eV, and any change that r²SCAN found in a larger supercell is added in each. Unless it's noted otherwise, the r²SCAN and rev-vdW-DF2 values are VASP's, shifted by our DFT code's difference from it on single points in r²SCAN. The HSE06 value comes from the same code and supercells as its levels, with no dispersion forces. The rev-vdW-DF2 value comes from single points in VASP on r²SCAN's structures and spins, at each charge within 0.5 eV of the lowest in r²SCAN. HSE06's and rev-vdW-DF2's formation energies haven't been checked against measurements."], "members": [{"member": "GaSb (F-43m)", "note": "The charge in mid-gap is +1 in r²SCAN+rVV10, +1 in HSE06, 0 in rev-vdW-DF2. HSE06's value rests on elemental Hf, and a hybrid is poorly suited to a metal with partly filled d bands. It was also given starting structures that our other runs suggested, which other members may have lacked.", "r²SCAN+rVV10": 1.47, "HSE06": 1.61, "rev-vdW-DF2": 1.48}, {"member": "GaAlSb2 (P-4m2)", "note": "HSE06's value rests on elemental Hf, and a hybrid is poorly suited to a metal with partly filled d bands.", "r²SCAN+rVV10": 1.28, "HSE06": 1.42, "rev-vdW-DF2": 1.45}, {"member": "GaAs (F-43m)", "note": "HSE06's value rests on elemental Hf, and a hybrid is poorly suited to a metal with partly filled d bands.", "r²SCAN": 0.61, "HSE06": 0.74, "rev-vdW-DF2": 0.86}, {"member": "Ga7AlAs8 (F-43m)", "note": "HSE06's value rests on elemental Hf, and a hybrid is poorly suited to a metal with partly filled d bands.", "r²SCAN": 0.59, "HSE06": 0.71, "rev-vdW-DF2": 0.81}, {"member": "Ga3AlAs4 (P-43m)", "note": "HSE06's value rests on elemental Hf, and a hybrid is poorly suited to a metal with partly filled d bands.", "r²SCAN": 0.6, "HSE06": 0.71, "rev-vdW-DF2": 0.86}, {"member": "GaAlAs2 (P-4m2)", "note": "HSE06's value rests on elemental Hf, and a hybrid is poorly suited to a metal with partly filled d bands.", "r²SCAN": 0.54, "HSE06": 0.67, "rev-vdW-DF2": 0.79}, {"member": "ZnInGaO4 (R3m)", "note": "HSE06's value rests on elemental Hf, and a hybrid is poorly suited to a metal with partly filled d bands. The shift of VASP's values is 0.21 eV upwards.", "r²SCAN": -4.88, "HSE06": -4.81, "rev-vdW-DF2": -4.55}, {"member": "GaP (F-43m)", "note": "HSE06's value rests on elemental Hf, and a hybrid is poorly suited to a metal with partly filled d bands.", "r²SCAN": 0.65, "HSE06": 0.76, "rev-vdW-DF2": 0.86}, {"member": "Ga3AlP4 (P-43m)", "note": "HSE06's value rests on elemental Hf, and a hybrid is poorly suited to a metal with partly filled d bands.", "r²SCAN": 0.55, "HSE06": 0.65, "rev-vdW-DF2": 0.78}, {"member": "GaAl3P4 (P-43m)", "note": "HSE06's value rests on elemental Hf, and a hybrid is poorly suited to a metal with partly filled d bands.", "r²SCAN": 0.22, "HSE06": 0.33, "rev-vdW-DF2": 0.46}, {"member": "GaN (P6_3mc)", "note": "HSE06's value rests on elemental Hf, and a hybrid is poorly suited to a metal with partly filled d bands.", "r²SCAN": -2.16, "HSE06": -2.04, "rev-vdW-DF2": -1.86}, {"member": "Ga2O3 (C2/m)", "note": "HSE06's value rests on elemental Hf, and a hybrid is poorly suited to a metal with partly filled d bands. The shift of VASP's values is 0.25 eV upwards.", "r²SCAN": -5.11, "HSE06": -5.08, "rev-vdW-DF2": -4.78}, {"member": "Ga2O3 (R-3c)", "note": "HSE06's value rests on elemental Hf, and a hybrid is poorly suited to a metal with partly filled d bands. The shift of VASP's values is 0.27 eV upwards.", "r²SCAN": -4.82, "HSE06": -4.78, "rev-vdW-DF2": -4.49}, {"member": "GaAl7N8 (Cm)", "note": "HSE06's value rests on elemental Hf, and a hybrid is poorly suited to a metal with partly filled d bands.", "r²SCAN": -1.47, "HSE06": -1.3, "rev-vdW-DF2": -1.21}], "agreement": {"margin": 0.1, "all methods": {"on_each_member's_sign": {"agree": 14, "disagree": 0}, "on_each_pair's_order": {"agree": 74, "disagree": 0, "too_close_to_tell": 17}}, "rev-vdW-DF2 against HSE06": {"on_each_member's_sign": {"agree": 14, "disagree": 0}, "on_each_pair's_order": {"agree": 74, "disagree": 0, "too_close_to_tell": 17}, "mean_difference": 0.134, "mean_absolute_difference_as_percent_of_the_mean_size": 8.3, "mean_absolute_difference_in_changes_between_members_as_percent_of_their_mean_size": 4.6}, "r²SCAN against HSE06": {"on_each_member's_sign": {"agree": 12, "disagree": 0}, "on_each_pair's_order": {"agree": 50, "disagree": 0, "too_close_to_tell": 16}, "mean_difference": -0.103, "mean_absolute_difference_as_percent_of_the_mean_size": 5.5, "mean_absolute_difference_in_changes_between_members_as_percent_of_their_mean_size": 1.7}, "r²SCAN+rVV10 against HSE06": {"on_each_member's_sign": {"agree": 2, "disagree": 0}, "on_each_pair's_order": {"agree": 1, "disagree": 0}, "mean_difference": -0.14, "mean_absolute_difference_as_percent_of_the_mean_size": 9.2, "mean_absolute_difference_in_changes_between_members_as_percent_of_their_mean_size": 0.0}}}]}